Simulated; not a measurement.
{"formula": "CuP3O8", "space_group": "C2/m", "property": "Seebeck coefficient against doping and temperature", "of": {"carriers": "electrons"}, "method": {"name": "Boltzmann equation at a constant relaxation time, on r²SCAN's bands with spin–orbit coupling", "program": "The DFT code and BoltzTraP2 26.3.1", "known_error": "In our only tests with gaps over 1 eV in r²SCAN, on three oxides and TiCoSb, whose gaps reach 2.2 eV, it fell short of all 14 measured coefficients, typically by a third."}, "notes": ["BoltzTraP2 interpolated the bands from 174 k-points that symmetry leaves distinct, and misses further points near the edges by about 1 meV.", "Each mass is that of one parabolic band with as many electrons and the same conductivity or Seebeck coefficient.", "The values without an axis are for grains of all orientations side by side. In so low a symmetry the axes are the conductivity's principal ones, which are found anew at each doping and temperature.", "While one sign of carrier conducts, the coefficient depends on how the relaxation time changes with energy, and not on its length. The second set of values has scattering in proportion to the density of states, which in doped crystals missed measurements by more, nearly always falling short, and sometimes had the wrong sign.", "Doping only moves the Fermi level in the static crystal's bands, which is crude at 10²¹ per cm³. Phonon drag and polarons are left out, and whether the crystal can be so doped or so heated isn't calculated.", "The remaining notes are on the crystal's structure and ground state.", "r²SCAN binds monovalent Cu in oxides too weakly against divalent Cu and the metal, by about 0.1 eV for each Cu atom in our test against measurement. So it makes Cu₂O unstable against CuO and Cu, though the real one is stable.", "r²SCAN puts Cu's and Ag's filled d levels too high, so such a compound's gap is typically 0.8 to 1.5 eV too narrow, and can close."], "caution": "Some of these results are doubtful; see the notes after them.", "values": {"net_doping_per_cm3": [1e+18, 1e+19, 1e+20, 1e+21], "seebeck_coefficient_microvolt_per_K": {"300 K": [-441, -248, -89, -37], "600 K": [-533, -337, -156, -66], "900 K": [-594, -396, -210, -91]}, "seebeck_coefficient_with_scattering_by_density_of_states_microvolt_per_K": {"300 K": [-391, -202, -59, 22], "600 K": [-481, -286, -110, 11], "900 K": [-531, -334, -147, -10]}, "seebeck_coefficient_by_axis_microvolt_per_K": {"best conducting": {"300 K": [-442, -248, -90, -45], "600 K": [-534, -338, -157, -82], "900 K": [-593, -396, -208, -114]}, "second": {"300 K": [-442, -248, -90, -36], "600 K": [-536, -339, -159, -59], "900 K": [-602, -405, -220, -76]}, "third": {"300 K": [-439, -246, -86, -13], "600 K": [-526, -329, -146, -26], "900 K": [-575, -378, -188, -42]}}, "conductivity_over_relaxation_time_1e18_per_ohm_m_s": {"300 K": [0.044, 0.44, 4.3, 35], "600 K": [0.043, 0.43, 4.2, 34], "900 K": [0.041, 0.41, 4.0, 32]}, "conductivity_over_relaxation_time_by_axis_1e18_per_ohm_m_s": {"best conducting": {"300 K": [0.056, 0.56, 5.4, 47], "600 K": [0.054, 0.54, 5.3, 47], "900 K": [0.052, 0.52, 5.1, 47]}, "second": {"300 K": [0.054, 0.53, 5.2, 45], "600 K": [0.052, 0.52, 5.1, 43], "900 K": [0.051, 0.51, 5.0, 39]}, "third": {"300 K": [0.024, 0.24, 2.2, 12], "600 K": [0.022, 0.22, 2.1, 11], "900 K": [0.02, 0.2, 1.9, 10]}}, "fermi_level_above_the_conduction_band_bottom_eV": {"300 K": [-0.07, 0.0, 0.11, 0.44], "600 K": [-0.19, -0.07, 0.09, 0.42], "900 K": [-0.34, -0.15, 0.05, 0.39]}, "conductivity_mass_in_electron_masses": {"300 K": [0.63, 0.64, 0.66, 0.81], "600 K": [0.66, 0.66, 0.67, 0.84], "900 K": [0.69, 0.69, 0.71, 0.88]}, "seebeck_mass_in_electron_masses": {"300 K": [0.67, 0.67, 0.68, 1.2], "600 K": [0.68, 0.68, 0.7, 1.1], "900 K": [0.72, 0.73, 0.75, 1.1]}, "highest_power_factor_over_relaxation_time_1e10_W_per_m_K2_s": {"300 K": 4.9, "600 K": 15, "900 K": 26}, "doping_at_that_power_factor_per_cm3": {"300 K": 1e+21, "600 K": 1e+21, "900 K": 1e+21}, "seebeck_coefficient_at_that_power_factor_microvolt_per_K": {"300 K": -37, "600 K": -66, "900 K": -91}, "with_a_coefficient_of_at_least_100_microvolt_per_K": {"highest_power_factor_over_relaxation_time_1e10_W_per_m_K2_s": {"300 K": 3.6, "600 K": 10, "900 K": 26}, "doping_at_that_power_factor_per_cm3": {"300 K": 5e+19, "600 K": 2e+20, "900 K": 8e+20}, "seebeck_coefficient_at_that_power_factor_microvolt_per_K": {"300 K": -131, "600 K": -114, "900 K": -100}}, "gap_of_these_bands_eV": 2.64}, "structure": {"cell": {"a": 7.655, "b": 4.846, "c": 8.036, "beta": 100.86}, "sites": [["Cu", "2a", 0, 0, 0], ["P", "2c", 0, 0, 0.5], ["P", "4i", 0.3156, 0, 0.3164], ["O", "4i", 0.2056, 0, 0.4593], ["O", "4i", 0.2182, 0, 0.1395], ["O", "8j", 0.0597, 0.2438, 0.6523]], "relaxed_in": "r²SCAN", "starting_structure": "a calculated one from the Open Quantum Materials Database"}, "ground_state": {"method": "r²SCAN", "program": "dft", "energy_above_hull_meV_per_atom": 77, "magnetic_order": "none"}, "notes_on_the_results": {"notes": ["The bands have a gap of 2.64 eV, against a gap of 2.68 eV without spin–orbit coupling.", "Within 0.3 eV of their bottom, the conduction bands have minima at Γ (one valley).", "The highest power factor is sought among the dopings of 10¹⁷ to 10²¹ per cm³ that give the coefficient the carriers' own sign, and leave the Fermi level within 0.5 eV of the gap. At 300, 600 and 900 K it is still rising at one of those limits. At 300, 600 and 900 K its coefficient is under 100 μV/K in size, so the carriers' own conduction of heat would leave a poor thermoelectric.", "The remaining notes are on the crystal's structure and ground state.", "The crystal's relaxation moved far from the starting structure."]}, "run_times": {"this_property": ["r²SCAN+SOC single point with band energies, 3 runs (12 atoms, 64 k-points): from 5 s (bands at 48 k-points) to 20 s (bands at 78 k-points) on 16 vCPUs, summing to 39 s.", "BoltzTraP2, band interpolation and Boltzmann transport (12 atoms, 7 bands, 174 irreducible k-points): 6 s on 4 vCPUs (Intel Xeon).", "BoltzTraP2, band interpolation and search for valleys (12 atoms, 7 bands, 174 irreducible k-points): 3 s on 4 vCPUs (Intel Xeon).", "Together these used 11 vCPU-minutes."]}}